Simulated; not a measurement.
{"formula": "Sc5Bi2As2", "space_group": "Cmce", "property": "electric field gradients and quadrupole couplings", "method": {"name": "r²SCAN", "program": "dft", "known_error": "In our tests on 74 crystals, none a known magnet or with a U, 83 quadrupole couplings lay typically 10% from the measured ones, but small ones can be far off, and in four salts with nearly degenerate d orbitals Fe's Mössbauer splittings were mostly 1.6 to 3 times too large."}, "notes": ["The gradients are for atoms at rest. Vzz is the tensor's principal value of largest size. A coupling is the size of eQVzz/h, for the isotope's tabulated quadrupole moment Q (Stone, IAEA, INDC(NDS)-0833, 2021, and for Bi arXiv:2503.19488). A site's number counts its element's sites in the structure's order. The gradients are calculated with harder PAW data than usual, which can change the gradients at elements other than Bi by about a tenth.", "Spin–orbit coupling is left out, which can move the gradients at and beside Bi. In our tests it moved some heavy elements' by next to nothing, and Bi's in Bi₂Se₃ by over half.", "The gradients are those of the magnetic state, whose order, uneven filling of the orbitals or slight distortion can give a site a gradient or an asymmetry that the structure's symmetry forbids. Where it makes a site's atoms differ, the largest is given. An NQR line leaves out the hyperfine field of that order, which would split it."], "caution": "Some of these results are doubtful; see the notes after them.", "values": {"sites": {"Sc1": {"Vzz_1e21_V_per_m2": 0.88, "asymmetry": 0.46, "isotope": "45Sc", "quadrupole_coupling_size_MHz": 4.7, "highest_NQR_line_MHz": 0.985}, "Sc2": {"Vzz_1e21_V_per_m2": -1.92, "asymmetry": 0.21, "isotope": "45Sc", "quadrupole_coupling_size_MHz": 10.2, "highest_NQR_line_MHz": 2.18}, "Bi": {"Vzz_1e21_V_per_m2": -16.7, "asymmetry": 0.74, "Vzz_axis": "along a (towards a neighbouring Sc)", "isotope": "209Bi", "quadrupole_coupling_size_MHz": 171, "highest_NQR_line_MHz": 27.2}, "As": {"Vzz_1e21_V_per_m2": 2.03, "asymmetry": 0.05, "isotope": "75As", "quadrupole_coupling_size_MHz": 15.2, "highest_NQR_line_MHz": 7.63}}}, "structure": {"cell": {"a": 14.328, "b": 7.566, "c": 7.567}, "sites": [["Sc", "4a", 0, 0, 0], ["Sc", "16g", 0.1204, 0.1506, 0.3448], ["Bi", "8d", 0.2043, 0, 0], ["As", "8f", 0, 0.1502, 0.6464]], "relaxed_in": "r²SCAN", "starting_structure": "a calculated one from the Alexandria database"}, "ground_state": {"method": "r²SCAN", "program": "dft", "energy_above_hull_meV_per_atom": 59, "magnetic_order": "ferromagnetic"}, "notes_on_the_results": {"notes": ["By Löwdin's projections, Bi's p orbital along the axis of Vzz holds 1.37 electrons, and the two across it 1.34 each on average. These counts move charge from anions to cations, so they compare only between sites with like neighbours, and to about 0.03 electron. In our tests an imbalance of under 0.2 electron followed the gradient poorly.", "At Sc1, Sc2 and As, a coarser mesh of k-points may change the gradient by up to a quarter, or by 0.04 × 10²¹ V/m² where it is small.", "The remaining notes are on the crystal's structure and ground state.", "DFT often gives a metal weak moments that the real one lacks, so this one's may not be real."]}, "run_times": {"this_property": ["r²SCAN single point with electric field gradients, 2 runs (18 atoms, spin-polarised, 800 eV cutoff): 3.0 min (240 k-points) and 9.2 min (560 k-points) on 16 vCPUs.", "r²SCAN single point (18 atoms, 240 k-points, spin-polarised): 60 s on 16 vCPUs (AMD EPYC).", "Together these used 3.5 vCPU-hours."]}}